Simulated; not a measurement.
{"formula": "BaCa2ZnS4", "space_group": "Cmcm", "property": "orbital make-up of the electronic states", "method": {"name": "r²SCAN, with Löwdin's projections of the states", "program": "our DFT code", "known_error": "In our tests on 61 crystals, our DFT code and VASP agreed within 0.05 eV on a centre and 1 point on a share nine times in ten, but another choice of orbitals often changes a share by 10 to 60% of itself, and typically moves a centre by 0.1 eV, or by 0.3 for an early metal's d and 0.7 for a metal's p."}, "notes": ["Our DFT code projects the states on free atoms' orbitals, made orthogonal by Löwdin's method, and our own script averages over energy, so counts and shares are approximate.", "A shell's centre is the mean energy of the middle 80% of its filled states, over all its element's atoms, and its marks are the means around their 10% and 90% points. Its count includes its share of the bonds, so a formally empty shell has one too.", "In our tests against measurement (in arXiv:1505.05245 and arXiv:2007.11150), r²SCAN put the d states of Zn and Cd 1.6 to 3.2 eV too high.", "Energies are from the valence-band top, and states are counted down to −17 eV. A shell may have gaps between its marks, so its centre is a mean and needn't be a level. Weight in a distant band can pull a mark far out, and the centre too.", "The shares of the highest filled and the lowest empty state are means over any states that are degenerate with them. Those within 0.3 eV can differ, since a flatter band nearby can outweigh that state.", "The rest of the states lies in shells that aren't named, such as most elements' outer s, or in no orbital, as between the atoms. Most metals' empty p shells aren't projected on, so their neighbours' counts and shares take in part of that weight.", "The empty d shells of Ba and Ca are projected on for the shares, and not for the counts.", "The d shells of Ba and Ca are wide enough to take in part of the neighbours' states, so their weight in the filled states can be too high.", "These states are calculated without spin–orbit coupling, which would split Ba 5p.", "The remaining notes are on the crystal's structure and ground state.", "The gap in r²SCAN is typically 20 to 30% too narrow, by our tests."], "values": {"filled_shells": {"Ba 5p": {"electrons_per_atom": 6.0, "centre_eV": -12.15, "lower_mark_eV": -13.0, "upper_mark_eV": -11.2}, "Zn 3d": {"electrons_per_atom": 10.0, "centre_eV": -6.26, "lower_mark_eV": -6.4, "upper_mark_eV": -5.8}, "S 3p": {"electrons_per_atom": 5.4, "centre_eV": -1.54, "lower_mark_eV": -3.5, "upper_mark_eV": -0.5}}, "shares_within_0.3_eV_of_the_valence_band_top_percent": {"S 3p": 92, "Ca 3d": 3, "Zn 3d": 1, "Ba 5d": 1, "the rest": 2}, "shares_within_0.3_eV_of_the_conduction_band_bottom_percent": {"Ba 5d": 53, "Ca 3d": 22, "S 3p": 4, "the rest": 20}, "shares_of_the_highest_filled_state_percent": {"S 3p": 94, "Ca 3d": 3, "Zn 3d": 2, "the rest": 1}, "shares_of_the_lowest_empty_state_percent": {"Ba 5d": 54, "Ca 3d": 24, "S 3p": 2, "the rest": 20}}, "structure": {"cell": {"a": 4.047, "b": 13.739, "c": 13.954}, "sites": [["Ba", "4c", 0, 0.1118, 0.25], ["Ca", "8f", 0, 0.3702, 0.0508], ["Zn", "4c", 0, 0.8383, 0.25], ["S", "4a", 0, 0, 0], ["S", "4c", 0, 0.4323, 0.25], ["S", "8f", 0, 0.2634, 0.6191]], "relaxed_in": "r²SCAN", "starting_structure": "a calculated one from the Alexandria database"}, "ground_state": {"method": "r²SCAN", "program": "our DFT code", "energy_above_hull_meV_per_atom": 27, "magnetic_order": "none"}, "notes_on_the_results": {"notes": ["The highest energy at which Ba 5p holds most of the states is −11.59 eV, and the next band begins 0.05 eV above that."]}, "run_times": {"this_property": ["Our DFT code, r²SCAN single point with density of states, 2 runs (16 atoms, 147 k-points, 784-point k-mesh for the density of states): 35 to 53 s each on 16 vCPUs (AMD EPYC).", "Of these, the runs added for the analysis of the shells (methods run: r²SCAN) used 9.3 vCPU-minutes.", "Of these, the runs added for the analysis of the band edges (methods run: r²SCAN) used 14 vCPU-minutes.", "A calculation may also rest on runs that weren't added for it."]}}